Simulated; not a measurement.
{"material": "amorphous Si₅₄B₄₀Li₆ oxide", "family": "silicate glasses and oxynitrides", "design": {"base": "Si", "second": "Li", "second_percent": 6, "third": "B", "third_percent": 40, "fourth": null, "fourth_percent": 0, "nitrogen": 0}, "nominal_atomic_percent": {"B": 14.76, "Li": 2.21, "O": 63.1, "Si": 19.93}, "method": "One cell of this glass, which learned potentials quenched from the melt and DFT then relaxed. One cell's values scatter about the glass's. Springs kept the hot anions from pairing. So fast a quench leaves more disorder than a real glass has, and the composition may really crystallise or unmix. VASP then calculated the cells in r²SCAN+rVV10 at one k-point, without spin. A cell counts as relaxed if no force is over 0.15 eV/Å. A learned potential proposes how the ions follow a strain or a field, and directions in which it slides are pinned. That can leave one cell's modulus a fifth too high. The moduli are Voigt's averages, an upper bound. Neighbours are counted within 1.32 times the cation's usual distance to its three nearest anions, and their means are over the cations. The mean bond length averages each kind of bond's median. The formation energy is from the elements' crystals and molecules, whose runs had their own cutoff and k-meshes, with no correction. The electrons' responses are plain r²SCAN's. The spectrum is of independent electrons on a finer mesh, with the empty bands raised by HSE06's shift. Tauc's line is fitted where α is 30,000 to 200,000 per cm, and no gap is given where it ends well below the cells' lowest transitions. The index is at 633 nm, from ε∞ in a finite field, with that spectrum's dispersion.", "check_against_measurements": {"summary": "Against measurements on dense films and bulk glasses of oxides and oxynitrides, this method's mean error, and its root-mean-square error in a change, were: density 1% low and 5% (45 cases); Young's modulus 18% low and 21% (29 cases); index 1% high and 3% (34 cases); dielectric constant κ 3% low and 37% (76 cases); Tauc gap 13% low and 23% (31 cases, and 1 with no value). Over amorphous materials of all sorts, they were 1% high and 2% for 50 bond lengths, and 1% high and 13% for 53 coordination numbers. No formation energy or thermal conductivity was compared.", "properties": {"density": {"bar": "met", "least_change_taken_as_resolved": "12%"}, "Young's modulus": {"bar": "missed, with an error in a change of 21% (23% among films), against a bar of 11% and 64% for predicting no change", "least_change_taken_as_resolved": "26%"}, "refractive index": {"bar": "missed, with an error in a change of 4.1% among films, against a bar of 3.5% and 19% for predicting no change", "least_change_taken_as_resolved": "7%"}, "dielectric constant κ": {"bar": "missed, with an error in a change of 37% (45% among films), against a bar of 15% and 90% for predicting no change", "least_change_taken_as_resolved": "57%"}, "Tauc gap": {"bar": "missed, with an error in a change of 23%, against a bar of 9% and 39% for predicting no change", "least_change_taken_as_resolved": "26%"}, "mean bond length": {"bar": "missed, with an error in a change of 2.7% among films, against a bar of 2% and 22% for predicting no change", "least_change_taken_as_resolved": "4%"}, "mean coordination number": {"bar": "missed, with an error in a change of 13% (15% among films), against a bar of 10% and 69% for predicting no change", "least_change_taken_as_resolved": "17%"}}}, "atoms_in_the_cell": {"B": 16, "Li": 2, "O": 65, "Si": 20}, "density_g_per_cm3": 2.12, "youngs_modulus_gpa": 51.311, "mean_coordination": 3.658, "mean_bond_length_angstrom": 1.558, "formation_energy_ev_per_atom": -2.787, "static_dielectric_constant": 3.919, "refractive_index": 1.475, "tauc_gap_ev": 8.079, "bulk_modulus_gpa": 35.697, "shear_modulus_gpa": 20.354, "electronic_dielectric_constant": 2.152, "hse06_gap_between_levels_at_gamma_ev": 6.728, "failures": [], "structure_from_the_learned_potential": {"cubic_cell_side_angstrom": 11.129, "positions_angstrom": {"B": [[4.512, 3.282, 10.618], [7.263, 0.058, 1.658], [5.782, 1.871, 1.02], [5.64, 6.69, 6.959], [8.472, 9.132, 10.268], [4.636, 5.203, 3.055], [1.389, 4.661, 2.761], [0.145, 7.858, 4.629], [3.151, 3.614, 4.237], [6.484, 3.231, 5.325], [7.529, 6.749, 10.135], [0.767, 2.886, 8.814], [4.279, 7.102, 4.759], [2.842, 3.844, 8.947], [6.637, 2.839, 9.407], [10.685, 5.57, 3.803]], "Li": [[9.603, 0.026, 10.929], [9.588, 3.039, 7.863]], "O": [[6.69, 1.489, 9.628], [2.766, 10.738, 5.198], [5.325, 5.19, 1.886], [10.562, 3.167, 9.473], [8.226, 9.417, 6.411], [6.755, 2.791, 1.394], [2.562, 8.953, 0.279], [1.713, 2.003, 9.598], [5.988, 0.545, 1.14], [8.975, 0.601, 5.178], [0.077, 0.185, 9.744], [0.006, 4.733, 2.837], [7.785, 6.891, 5.603], [5.643, 3.605, 9.878], [3.713, 8.34, 4.752], [4.835, 6.51, 5.869], [7.618, 3.475, 8.665], [4.593, 2.383, 0.5], [7.087, 4.401, 4.899], [6.854, 2.03, 4.861], [9.36, 8.066, 2.083], [7.777, 8.885, 3.928], [0.132, 2.038, 0.572], [3.11, 2.935, 5.4], [4.328, 4.026, 3.677], [10.239, 10.842, 7.324], [8.814, 2.392, 3.104], [7.741, 0.538, 7.53], [2.429, 6.495, 10.624], [5.556, 3.248, 6.307], [1.706, 10.93, 7.639], [0.315, 9.655, 1.495], [4.073, 8.211, 9.4], [6.721, 6.057, 10.967], [0.408, 6.603, 4.144], [2.082, 5.396, 1.85], [3.336, 3.882, 10.245], [2.02, 0.286, 0.608], [3.967, 1.136, 7.023], [7.584, 8.118, 10.181], [8.717, 4.824, 6.904], [4.277, 6.418, 3.583], [1.112, 8.797, 4.625], [1.53, 4.057, 8.59], [3.737, 3.588, 7.952], [8.225, 10.39, 9.759], [7.34, 0.234, 3.089], [6.238, 5.585, 7.53], [10.056, 8.164, 5.128], [2.641, 9.859, 2.754], [7.472, 9.78, 1.355], [4.628, 7.434, 0.693], [5.84, 7.906, 7.549], [0.379, 4.714, 0.068], [9.154, 3.489, 0.648], [3.886, 9.647, 7.244], [6.843, 7.32, 2.133], [8.419, 0.859, 1.004], [5.812, 10.221, 8.853], [0.272, 7.15, 0.776], [8.242, 6.074, 9.183], [9.736, 8.99, 10.796], [1.945, 3.82, 3.651], [9.494, 5.331, 4.389], [0.274, 2.044, 7.683]], "Si": [[1.301, 5.934, 0.51], [8.273, 5.353, 5.407], [10.602, 3.408, 11.07], [0.316, 0.462, 8.092], [3.436, 7.761, 10.799], [1.066, 1.106, 10.743], [3.068, 10.943, 6.776], [5.865, 6.523, 1.144], [7.624, 5.024, 8.124], [1.914, 9.969, 1.324], [4.913, 9.007, 8.282], [8.328, 2.403, 1.536], [8.031, 1.297, 4.036], [2.576, 9.404, 4.306], [4.084, 2.713, 6.668], [7.067, 0.081, 8.935], [10.494, 8.435, 1.005], [7.825, 8.578, 2.351], [8.818, 10.917, 6.57], [8.467, 8.325, 5.255]]}}, "structure_relaxed_by_dft": {"cubic_cell_side_angstrom": 11.189, "positions_angstrom": {"B": [[4.565, 3.269, 10.687], [7.379, 0.059, 1.657], [5.889, 1.865, 0.998], [5.623, 6.769, 7.07], [8.501, 9.191, 10.33], [4.778, 5.287, 3.111], [1.414, 5.014, 2.837], [0.096, 8.001, 4.726], [3.189, 3.89, 4.344], [6.465, 3.287, 5.309], [7.722, 6.749, 10.207], [0.8, 2.791, 8.893], [4.327, 7.197, 4.796], [2.883, 3.832, 9.016], [6.688, 2.887, 9.469], [10.678, 5.705, 3.815]], "Li": [[9.634, 0.013, 10.955], [9.679, 3.091, 7.96]], "O": [[6.742, 1.535, 9.693], [2.795, 10.843, 5.222], [5.478, 5.21, 1.944], [10.668, 3.103, 9.59], [8.13, 9.508, 6.388], [6.866, 2.796, 1.352], [2.721, 8.65, 0.635], [1.736, 1.88, 9.658], [6.111, 0.538, 1.11], [8.921, 0.664, 5.25], [0.033, 0.089, 9.716], [0.021, 4.91, 2.854], [7.804, 6.964, 5.634], [5.689, 3.646, 9.958], [3.668, 8.389, 4.771], [4.873, 6.642, 5.934], [7.658, 3.535, 8.715], [4.681, 2.364, 0.504], [7.072, 4.472, 4.909], [6.811, 2.096, 4.791], [9.33, 7.928, 1.95], [7.894, 8.897, 3.876], [0.169, 1.838, 0.562], [3.094, 3.14, 5.467], [4.393, 4.128, 3.734], [10.202, 10.878, 7.322], [8.86, 2.409, 3.148], [7.696, 0.518, 7.599], [2.388, 6.457, 10.535], [5.569, 3.272, 6.326], [1.653, 10.94, 7.608], [0.348, 9.387, 1.54], [3.837, 8.475, 9.465], [7.113, 5.992, 11.155], [0.304, 6.772, 4.162], [2.052, 5.723, 1.858], [3.358, 3.817, 10.323], [1.977, 11.137, 0.448], [3.853, 1.251, 7.068], [7.677, 8.123, 10.241], [8.724, 4.854, 6.89], [4.444, 6.518, 3.617], [1.093, 8.911, 4.76], [1.563, 3.96, 8.656], [3.803, 3.697, 8.015], [8.214, 10.449, 9.83], [7.408, 0.234, 3.094], [6.266, 5.651, 7.581], [10.082, 8.316, 5.262], [2.562, 9.977, 2.832], [7.626, 9.852, 1.34], [4.801, 7.109, 0.258], [5.742, 7.937, 7.77], [0.61, 4.493, 0.179], [9.343, 3.46, 0.72], [3.955, 9.817, 7.256], [6.719, 7.495, 2.079], [8.541, 0.87, 1.032], [5.78, 10.306, 8.993], [0.082, 7.004, 0.441], [8.341, 6.125, 9.156], [9.78, 9.095, 10.844], [2.019, 4.369, 3.854], [9.483, 5.416, 4.374], [0.247, 1.998, 7.744]], "Si": [[1.287, 5.918, 0.414], [8.269, 5.418, 5.408], [10.775, 3.281, 0.004], [0.255, 0.395, 8.075], [3.453, 7.665, 10.797], [1.068, 0.918, 10.741], [3.051, 11.062, 6.801], [6.015, 6.465, 1.075], [7.661, 5.075, 8.134], [1.917, 9.808, 1.376], [4.843, 9.132, 8.388], [8.437, 2.412, 1.564], [8.025, 1.33, 4.057], [2.551, 9.492, 4.373], [4.072, 2.818, 6.709], [7.053, 0.093, 9.029], [10.495, 8.321, 0.906], [7.866, 8.595, 2.301], [8.759, 10.988, 6.605], [8.48, 8.4, 5.273]]}}, "run_times": ["melt and quench on the learned potential PET-MAD-S 1.6 (with VASP's single points, to correct its pressure), 6 runs (98 to 103 atoms): 3,128 to 3,528 s each on 4 vCPUs (Intel Xeon).", "r²SCAN+rVV10 relaxation in VASP, 6 runs (98 to 103 atoms): 296 to 1,274 s each on 16 vCPUs (AMD EPYC).", "r²SCAN response to a field in VASP, 4 runs (98 to 103 atoms): 672 to 1,428 s each on 16 vCPUs (AMD EPYC, Intel Xeon).", "r²SCAN+rVV10 force constants in VASP, 4 runs (98 to 103 atoms): 378 to 733 s each on 16 vCPUs (AMD EPYC, Intel Xeon).", "r²SCAN+rVV10 elastic constants in VASP, 6 runs (98 to 103 atoms): 547 to 919 s each on 16 vCPUs (AMD EPYC, Intel Xeon).", "HSE06 levels in VASP, 4 runs (98 to 103 atoms): 115 to 235 s each on 16 vCPUs (AMD EPYC, Intel Xeon).", "r²SCAN optical spectrum in VASP, 4 runs (98 to 103 atoms): 503 to 720 s each on 16 vCPUs (AMD EPYC, Intel Xeon).", "r²SCAN response to a field in VASP (again, by damped steps, as the Born charges had missed their sum rule), 3 runs (98 to 103 atoms): 1,131 to 2,804 s each on 16 vCPUs (AMD EPYC)."]}